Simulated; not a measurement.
{"formula": "FeAuTe4", "space_group": "C2/m", "property": "magnetocrystalline anisotropy and orbital moments", "method": {"name": "r²SCAN with spin–orbit coupling, in the projected form, by second variation, summed by tetrahedra", "program": "dft", "known_error": "On 20 ferromagnetic metals in our tests, given their measured structures and orders, it had the measured easy direction for 16 and the anisotropy constant within a factor of two for 10, but another order can reverse its sign. r²SCAN has no unique form for spins that can tilt. On 60 random magnets with small cells, in the DFT code but with smearing, older PAW data and coarser k-meshes, the spin–orbit part in its multicollinear form, which we trust less, differed from the projected form's by a median of 21%, and had the other sign for 6. In the projected form, second variation came within 10% of self-consistent runs for 56 of the 58 of those that had both."}, "notes": ["The anisotropy field is 2K/M, the magnetic hardness is √(K/μ₀M²), and the bound on the energy product is for a coercivity as large as that field.", "With so heavy an element, second variation can be a third off a self-consistent result.", "The anisotropy is for 0 K, and includes the dipolar energy. We haven't tested the orbital moments against measurements.", "An element's sites are numbered as they come in the structure.", "The remaining notes are on the crystal's structure and ground state.", "r²SCAN+rVV10 can give a metal moments that are too large, or that the real one lacks, and can choose the wrong order."], "structure": {"cell": {"a": 12.879, "b": 4.004, "c": 7.122, "beta": 123.6}, "sites": [["Fe", "2a", 0, 0, 0], ["Au", "2d", 0, 0.5, 0.5], ["Te", "4i", 0.1464, 0, 0.8439], ["Te", "4i", 0.3735, 0, 0.7014]], "relaxed_in": "r²SCAN+rVV10", "starting_structure": "a calculated one from the Alexandria database"}, "values": {"anisotropy_constant_MJ_per_m3": 0.92, "anisotropy_energy_meV_per_magnetic_atom": 0.88, "easy_axis": "[4 0 −3]", "hard_axis": "[0.43 0 1]", "direction_is_clear_of_the_k_point_error": true, "anisotropy_field_T": 11, "magnetic_hardness_parameter": 5.3, "bound_on_the_energy_product_kJ_per_m3": 8, "spin_magnetisation_T": 0.2, "orbital_moments_μB": {"spins along [4 0 −3]": {"Fe": 0.107, "Te1": 0.001, "Te2": 0.028}, "spins along b": {"Fe": 0.106, "Te1": 0.012, "Te2": 0.008}}}, "ground_state": {"method": "r²SCAN+rVV10", "program": "dft", "energy_above_hull_meV_per_atom": 53, "magnetic_order": "ferromagnetic"}, "notes_on_the_results": {"notes": ["Spin–orbit coupling is added to the collinear state by second variation. In r²SCAN the spin moments within atomic spheres are Fe 2.84, Te2 −0.06 μB.", "The easiest direction is [4 0 −3]. Spins along b cost 0.88 meV per magnetic atom more, and along [0.43 0 1], the hardest, 2.46. The barrier between the first two is K = 0.92 MJ/m³, to within about 0.05 from the k-points and how they are summed.", "In meV per magnetic atom, the energy along b less that along [4 0 −3] is made of +0.82 from spin–orbit coupling in second variation with smearing, +0.07 from removing the smearing and −0.01 from the dipolar fields between the atoms (without a sample's shape). Half the change in each element's spin–orbit energy is Fe −0.43, Au −0.08, Te +1.39. That splits what two elements cause together equally between them, and would add up to the first part if second order were exact.", "Orbital moments are means over a site's atoms, projected on orthogonalised (Löwdin) atomic orbitals, in second variation, and positive where parallel to the atom's spin.", "The dipolar part is summed over the spin density of the run without spin–orbit coupling. It leaves out each atom's field on itself, taking an atom to be all the points that lie nearest to it. With touching spheres as the atoms, it would be −0.02 meV per magnetic atom, in place of −0.01.", "In its projected form, r²SCAN sees the spin density only along the direction that is being tested, so a tilt of the spins away from that direction has no exchange field.", "The finest k-mesh has 8,100 points. The directions' energies are summed on it by tetrahedra, which have no smearing but converge more slowly with the k-mesh. The density, the spin and orbital moments and the elements' shares have a Gaussian smearing of 0.1 eV. The PAW data and the cutoff, of 561 eV, are the defaults of the DFT code."]}, "run_times": {"this_property": ["r²SCAN single point (6 atoms, 300 k-points, spin-polarised): 43 s on 8 vCPUs (Intel Xeon).", "NumPy and SciPy, dipolar sum over the spin density: 4 s on 8 vCPUs (Intel Xeon).", "r²SCAN single point with force-theorem magnetic anisotropy, continued from the converged state, 2 runs (6 atoms, 300 k-points, spin-polarised): 5.1 min (2,400-point k-mesh for the non-self-consistent bands) and 12 min (8,100-point k-mesh for the non-self-consistent bands) on 8 vCPUs (Intel Xeon).", "Together these used 2.4 vCPU-hours."]}}